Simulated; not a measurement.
{"material": "amorphous SiO₂/largely crystalline HfO₂ with an oxide layer of 75% Ti and 25% Pr", "family": "dipole layers between amorphous silica and largely crystalline hafnia", "design": {"dopant": "Ti", "codopant": "Pr", "share": 25}, "added_cations_1e14_per_cm2": {"Pr": 1.81, "Ti": 5.44}, "method": "Learned potentials made this structure. NEP89 quenched the two films, and PET-MAD relaxed them, and then, with every mass set to 25 u, melted the middle of the stack at 5000 K, held it at 3200 K for 4.5 ps, cooled it to 1400 K in 9 ps and then to 100 K, and relaxed it. r²SCAN in our DFT code at 500 eV (PAW, Γ point, dipole correction) then relaxed it for up to 12 steps, towards 0.12 eV/Å. Atoms tagged 0 stayed where the potentials put them, and those tagged 2 moved as one body. The undoped stacks' and crystalline oxides' values were calculated beforehand in our DFT code, with the same PAW files. A threshold shift is the vacuum step of a blank, which is the same stack with a layer of HfO₂, less this stack's. The learned potential is poor for open 4f shells, so it melted La in place of Pr, and only the DFT relaxation tells the two apart. There Pr is trivalent, with its 4f electrons held in the core, so their levels are left out of the gap.", "check_against_measurements": "This method missed its check: for six elements, differences between mean shifts were 0.32 V off, where 0.25 was allowed and predicting no change gives 0.44. That supports a large change's direction, and not its size. The other quantities are unchecked. No measured shift was compared for Pr. Measured with Ti alone, in other stacks: about +0.25 V for 1 nm of its oxide (Maeng et al., Applied Physics Letters 96, 082905, 2010).", "limits": "There is no silicon channel, gate metal or fixed charge, and the layer was put at the interface by hand. The potentials have no explicit long-range electrostatics. PET-MAD's energies favour large dipoles more than r²SCAN's do, so it probably exaggerates differences between layers. The slab's free faces can set its gap. The melt's height is fixed by an assumed volume for each oxide, which the added thickness mostly repeats.", "note": "This is one small glass. Its step scatters from glass to glass by 0.6 to 1.2 V, depending on the layer, so only the mean of many is a prediction. A state's shares are as our DFT code divides it among the atoms, and another division would give other shares.", "caution": "Some of these results are doubtful; see the notes after them.", "zero_of_the_shifts": "The blank only adds HfO₂ to HfO₂, which should shift nothing, yet its vacuum step lies 0.26 ± 0.05 V from that of the stack with no layer, for an unknown cause. So the zero of these shifts is unsure by about that much, and those from the blank were mostly more negative than the measured ones. This layer's mean shift is negative from the blank and positive from the stack with no layer, so the calculation doesn't show which way it moves a threshold.", "threshold_shift_of_all_cells_V": {"mean": -0.144, "standard_error": 0.068, "cells": 127, "mean_from_the_stack_with_no_layer": 0.122}, "r2SCAN": {"vacuum_step_hafnia_less_silica_eV": -2.421, "slab_gap_eV": 2.718, "highest_filled_state_shares": {"Si": 0.04, "O": 0.96, "Hf": 0.0, "Ti": 0.0, "Pr": 0.0}, "lowest_empty_state_shares": {"Si": 0.0, "O": 0.22, "Hf": 0.07, "Ti": 0.71, "Pr": 0.0}, "threshold_shift_V": 0.626, "largest_force_left_eV_per_angstrom": 0.087, "dopants": {"Pr": {"effective_coordination_number": 4.88, "oxygen_bond_angstrom": 2.397, "share_of_its_oxygens_on_Si": 0.55, "share_of_its_oxygens_on_Hf": 0.45}, "Ti": {"effective_coordination_number": 4.28, "oxygen_bond_angstrom": 1.865, "share_of_its_oxygens_on_Si": 0.28, "share_of_its_oxygens_on_Hf": 0.64}}, "Si_O_Si_bridges": 42, "oxygens_on_one_Si": 12, "O_O_bonds": 0}, "structure_from_the_learned_potentials": {"cell_angstrom": [10.5, 10.5, 29.0], "elements": "Si O O Si O O Si O O O O O O O O O O O Si Si O Si O O O O Si Si O O Si O O Si Si O Si O Si Si O O O O Si Si O O O O O O O Si Si O O O Si Si Si O O Si O O O Si O O O Si O O O O Hf O O O O Hf O O O O Hf O O O O O O Hf O Hf O O Hf O O O O Hf Hf Hf Hf Hf O Hf Hf Hf Hf O Hf Hf Hf O Hf O O O O Hf O Hf O O O O O O O O O O Hf O O Hf O Hf O O O O Ti O O O O O Pr Ti O Ti Pr Ti O Ti O O O O Ti O O", "tags": "00100110100011011001000010011011101100100111100001101101110010010111010111121121111211222212122221221222112121112122112211122111221212221122211211111111111111111111111", "positions_angstrom": [[9.808, 4.388, 6.068], [6.827, 3.411, 7.862], [9.447, 6.684, 12.063], [0.954, 9.727, 6.515], [6.502, 7.398, 5.519], [5.172, 5.869, 9.367], [2.999, 4.498, 9.26], [2.878, 5.903, 8.424], [8.379, 7.901, 9.808], [0.759, 0.532, 5.53], [5.803, 4.938, 6.071], [9.678, 7.114, 7.523], [3.566, 5.285, 13.41], [4.37, 1.168, 11.852], [9.866, 4.404, 7.683], [3.651, 8.444, 9.467], [0.262, 3.31, 12.691], [4.779, 7.23, 7.356], [6.358, 0.833, 6.503], [9.234, 9.145, 10.48], [8.28, 4.0, 5.674], [10.03, 7.358, 5.96], [0.396, 3.266, 5.575], [7.738, 0.859, 7.402], [6.289, 3.733, 10.497], [0.888, 8.255, 5.834], [6.811, 3.658, 6.265], [0.207, 6.88, 11.091], [2.786, 9.746, 11.413], [4.859, 0.7, 7.22], [0.045, 4.466, 9.155], [3.892, 7.206, 11.754], [6.66, 0.732, 12.765], [3.263, 0.778, 7.654], [5.763, 4.268, 9.071], [3.176, 4.728, 10.88], [3.914, 7.117, 8.7], [10.159, 9.804, 7.537], [5.313, 10.437, 12.516], [6.037, 6.415, 6.715], [4.265, 3.652, 8.681], [8.705, 9.384, 12.018], [2.32, 9.763, 16.24], [1.537, 3.81, 9.066], [3.0, 5.868, 12.014], [0.844, 1.93, 6.38], [7.196, 6.24, 7.873], [6.655, 10.052, 5.522], [10.175, 5.834, 5.393], [1.831, 1.717, 11.394], [0.173, 5.974, 9.745], [2.39, 1.992, 6.943], [0.223, 8.458, 10.605], [3.035, 0.791, 10.912], [7.415, 8.677, 5.917], [4.941, 7.354, 15.214], [9.621, 3.737, 10.282], [3.231, 0.884, 9.303], [9.21, 0.554, 8.049], [8.287, 7.394, 8.292], [1.108, 1.901, 12.856], [6.299, 2.237, 5.659], [8.869, 8.301, 5.272], [3.909, 8.637, 11.066], [10.222, 1.77, 7.58], [5.245, 1.762, 15.25], [5.355, 9.31, 11.336], [5.739, 8.742, 14.867], [7.6, 8.695, 7.559], [9.087, 0.05, 9.628], [2.43, 9.941, 7.183], [9.373, 3.424, 11.844], [7.905, 0.233, 17.915], [6.185, 7.975, 19.866], [6.248, 5.487, 20.104], [6.204, 9.048, 23.716], [6.126, 4.187, 18.545], [1.504, 7.776, 17.742], [2.706, 9.051, 23.718], [7.184, 2.607, 17.691], [9.807, 8.038, 19.548], [6.147, 9.334, 18.263], [6.262, 2.782, 20.021], [4.451, 6.646, 21.714], [0.064, 8.435, 14.339], [7.959, 5.249, 18.166], [4.449, 2.648, 23.29], [9.702, 6.61, 23.675], [0.953, 9.37, 21.905], [2.702, 3.796, 23.728], [9.706, 5.534, 20.039], [6.2, 1.355, 23.661], [3.171, 4.521, 16.144], [2.703, 10.485, 22.185], [0.945, 1.4, 21.705], [6.205, 10.486, 22.188], [4.448, 1.395, 21.705], [7.838, 8.203, 18.075], [9.704, 10.49, 22.191], [9.704, 9.053, 23.723], [9.654, 3.885, 16.361], [4.454, 9.368, 21.899], [7.953, 1.399, 21.709], [4.454, 7.902, 23.295], [0.806, 1.417, 19.548], [7.902, 1.594, 19.486], [0.95, 2.648, 23.295], [2.772, 4.401, 18.091], [6.197, 3.797, 23.718], [0.968, 6.803, 19.521], [7.995, 6.824, 19.583], [6.98, 1.402, 16.022], [7.955, 7.902, 23.296], [6.207, 0.211, 19.937], [6.201, 5.236, 22.194], [2.701, 5.237, 22.201], [4.446, 6.923, 19.619], [4.424, 8.264, 18.057], [0.953, 7.904, 23.3], [9.701, 1.357, 23.666], [2.669, 8.054, 19.937], [2.726, 0.47, 20.022], [4.393, 0.294, 18.024], [9.703, 5.24, 22.202], [7.956, 6.648, 21.713], [8.909, 7.681, 13.678], [9.513, 0.328, 20.046], [7.18, 3.457, 15.051], [7.953, 4.122, 21.908], [7.957, 9.371, 21.903], [2.71, 5.438, 19.962], [2.703, 6.609, 23.671], [4.612, 5.544, 18.126], [2.699, 1.355, 23.656], [0.952, 4.123, 21.913], [6.206, 6.606, 23.666], [2.693, 9.392, 18.339], [1.833, 2.61, 18.303], [4.448, 4.119, 21.903], [7.951, 2.65, 23.295], [9.7, 3.799, 23.727], [4.57, 1.497, 19.61], [9.634, 2.763, 19.14], [0.949, 6.651, 21.717], [2.124, 1.962, 14.065], [1.494, 6.436, 11.97], [8.685, 0.558, 12.985], [8.496, 2.052, 11.889], [4.785, 9.69, 13.864], [4.356, 3.039, 18.34], [0.793, 10.357, 18.384], [6.133, 9.711, 16.159], [3.173, 1.59, 15.949], [8.675, 4.368, 14.802], [2.13, 6.973, 15.238], [1.103, 8.437, 15.886], [6.202, 3.09, 12.594], [3.575, 6.044, 15.117], [8.587, 6.124, 14.9], [9.408, 9.421, 18.256], [8.424, 4.304, 12.839], [0.826, 5.229, 18.105], [7.12, 8.466, 14.078], [8.398, 0.909, 14.742], [9.662, 4.356, 18.105], [10.494, 0.732, 13.005], [9.947, 8.97, 16.691]]}, "structure_after_r2SCAN": {"cell_angstrom": [10.5, 10.5, 29.0], "elements": "Si O O Si O O Si O O O O O O O O O O O Si Si O Si O O O O Si Si O O Si O O Si Si O Si O Si Si O O O O Si Si O O O O O O O Si Si O O O Si Si Si O O Si O O O Si O O O Si O O O O Hf O O O O Hf O O O O Hf O O O O O O Hf O Hf O O Hf O O O O Hf Hf Hf Hf Hf O Hf Hf Hf Hf O Hf Hf Hf O Hf O O O O Hf O Hf O O O O O O O O O O Hf O O Hf O Hf O O O O Ti O O O O O Pr Ti O Ti Pr Ti O Ti O O O O Ti O O", "tags": "00100110100011011001000010011011101100100111100001101101110010010111010111121121111211222212122221221222112121112122112211122111221212221122211211111111111111111111111", "positions_angstrom": [[9.808, 4.388, 6.068], [6.827, 3.411, 7.862], [9.444, 6.716, 12.023], [0.954, 9.727, 6.515], [6.502, 7.398, 5.519], [5.156, 5.9, 9.362], [2.999, 4.505, 9.258], [2.878, 5.903, 8.424], [8.364, 7.917, 9.804], [0.759, 0.532, 5.53], [5.803, 4.938, 6.071], [9.678, 7.114, 7.523], [3.546, 5.431, 13.386], [4.309, 1.272, 11.785], [9.866, 4.404, 7.683], [3.559, 8.46, 9.407], [0.149, 3.411, 12.572], [4.779, 7.23, 7.356], [6.358, 0.833, 6.503], [9.214, 9.174, 10.447], [8.28, 4.0, 5.674], [10.03, 7.358, 5.96], [0.396, 3.266, 5.575], [7.738, 0.859, 7.402], [6.303, 3.804, 10.471], [0.888, 8.255, 5.834], [6.811, 3.658, 6.265], [0.208, 6.929, 11.055], [2.746, 9.813, 11.379], [4.859, 0.7, 7.22], [0.052, 4.486, 9.135], [3.917, 7.284, 11.68], [6.594, 0.771, 12.717], [3.263, 0.778, 7.654], [5.761, 4.285, 9.053], [3.166, 4.77, 10.882], [3.914, 7.117, 8.7], [10.159, 9.804, 7.537], [5.244, 10.516, 12.392], [6.037, 6.415, 6.715], [4.265, 3.652, 8.681], [8.648, 9.428, 11.97], [2.056, 10.088, 16.046], [1.536, 3.816, 9.075], [3.007, 5.964, 11.96], [0.844, 1.93, 6.38], [7.196, 6.24, 7.873], [6.655, 10.052, 5.522], [10.175, 5.834, 5.393], [1.747, 1.786, 11.268], [0.188, 5.989, 9.738], [2.39, 1.992, 6.943], [0.205, 8.504, 10.568], [2.976, 0.856, 10.866], [7.415, 8.677, 5.917], [4.854, 7.487, 15.151], [9.546, 3.762, 10.185], [3.233, 0.907, 9.28], [9.21, 0.554, 8.049], [8.287, 7.394, 8.292], [1.021, 2.023, 12.714], [6.299, 2.237, 5.659], [8.869, 8.301, 5.272], [3.867, 8.715, 10.981], [10.222, 1.77, 7.58], [5.105, 1.979, 14.968], [5.308, 9.432, 11.176], [5.603, 8.874, 14.726], [7.6, 8.695, 7.559], [9.078, 0.084, 9.626], [2.43, 9.941, 7.183], [9.253, 3.506, 11.736], [7.626, 0.528, 17.666], [5.87, 8.274, 19.613], [5.89, 5.798, 19.824], [5.864, 9.379, 23.452], [5.799, 4.485, 18.278], [1.228, 8.061, 17.513], [2.366, 9.382, 23.454], [6.862, 2.884, 17.467], [9.493, 8.323, 19.281], [5.846, 9.624, 18.029], [5.936, 3.104, 19.772], [4.111, 6.976, 21.449], [-0.083, 8.6, 14.14], [7.646, 5.524, 17.923], [4.109, 2.979, 23.026], [9.362, 6.94, 23.411], [0.613, 9.701, 21.64], [2.363, 4.127, 23.463], [9.379, 5.836, 19.79], [5.86, 1.686, 23.396], [2.857, 4.643, 15.932], [2.363, 10.816, 21.92], [0.605, 1.731, 21.441], [5.865, 10.817, 21.924], [4.109, 1.726, 21.44], [7.529, 8.487, 17.819], [9.364, 10.821, 21.926], [9.364, 9.384, 23.458], [9.454, 4.038, 16.221], [4.114, 9.699, 21.635], [7.613, 1.73, 21.444], [4.114, 8.233, 23.03], [0.47, 1.699, 19.3], [7.58, 1.898, 19.244], [0.61, 2.979, 23.031], [2.418, 4.682, 17.854], [5.858, 4.127, 23.453], [0.656, 7.116, 19.275], [7.674, 7.12, 19.313], [6.817, 1.634, 15.812], [7.616, 8.233, 23.031], [5.888, 0.529, 19.681], [5.861, 5.567, 21.93], [2.362, 5.568, 21.936], [4.121, 7.22, 19.348], [4.109, 8.58, 17.828], [0.614, 8.235, 23.036], [9.361, 1.688, 23.401], [2.345, 8.363, 19.703], [2.407, 0.773, 19.765], [4.086, 0.608, 17.774], [9.363, 5.57, 21.937], [7.616, 6.979, 21.448], [8.775, 7.788, 13.529], [9.178, 0.623, 19.801], [7.045, 3.625, 14.859], [7.614, 4.453, 21.643], [7.617, 9.702, 21.638], [2.4, 5.744, 19.712], [2.363, 6.94, 23.407], [4.267, 5.851, 17.814], [2.359, 1.685, 23.391], [0.612, 4.454, 21.648], [5.866, 6.937, 23.401], [2.392, 9.713, 18.114], [1.522, 2.892, 18.094], [4.108, 4.45, 21.638], [7.611, 2.981, 23.03], [9.36, 4.13, 23.463], [4.257, 1.809, 19.36], [9.315, 3.062, 18.945], [0.609, 6.982, 21.453], [2.061, 2.149, 13.885], [1.51, 6.544, 11.932], [8.63, 0.641, 12.924], [8.4, 2.123, 11.839], [4.641, 9.733, 13.683], [4.034, 3.338, 18.09], [0.469, 10.638, 18.15], [5.915, 9.933, 15.961], [3.041, 1.93, 15.812], [8.563, 4.514, 14.622], [2.034, 7.227, 15.107], [0.922, 8.698, 15.671], [6.114, 3.11, 12.556], [3.442, 6.237, 15.054], [8.451, 6.252, 14.792], [9.118, 9.697, 17.972], [8.306, 4.42, 12.692], [0.506, 5.537, 17.87], [7.003, 8.587, 13.986], [8.328, 1.12, 14.654], [9.351, 4.639, 17.91], [10.433, 0.838, 12.916], [9.697, 9.216, 16.436]]}, "notes_on_the_results": {"known_limit": "Where our DFT code holds a lanthanide's 4f shell in the core, it uses pslibrary's PAW files with an added f projector. That projector was set by agreement with VASP, so a repeat in VASP isn't wholly independent. "}, "run_times": ["melt and quench of 2 cells with the learned potential PET-MAD, 64 runs (167 atoms): 2,218 to 6,392 s each on 4 vCPUs (AMD EPYC, Intel Xeon).", "r²SCAN relaxation in our DFT code, 128 runs (167 atoms): 130 to 1,013 s each on 16 vCPUs (AMD EPYC, Intel Xeon).", "HSE06 single point in our DFT code, 4 runs (167 atoms): 500 to 757 s each on 16 vCPUs (AMD EPYC)."]}